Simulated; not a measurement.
{"material": "amorphous SiO₂/largely crystalline HfO₂ with an oxide layer of 50% Al and 50% Na", "family": "dipole layers between amorphous silica and largely crystalline hafnia", "design": {"dopant": "Na", "codopant": "Al", "share": 50}, "added_cations_1e14_per_cm2": {"Al": 3.63, "Na": 3.63}, "method": "Learned potentials made this structure. NEP89 quenched the two films, and PET-MAD relaxed them, and then, with every mass set to 25 u, melted the middle of the stack at 5000 K, held it at 3200 K for 4.5 ps, cooled it to 1400 K in 9 ps and then to 100 K, and relaxed it. r²SCAN at 500 eV (PAW, Γ point, dipole correction) then relaxed it for up to 12 steps, towards 0.12 eV/Å. Atoms tagged 0 stayed where the potentials put them, and those tagged 2 moved as one body. The undoped stacks' and crystalline oxides' values were calculated beforehand in the DFT code, with the same PAW files. A threshold shift is the vacuum step of a blank, which is the same stack with a layer of HfO₂, less this stack's.", "check_against_measurements": "This method missed its check: for six elements, differences between mean shifts were 0.32 V off, where 0.25 was allowed and predicting no change gives 0.44. That supports a large change's direction, and not its size. The other quantities are unchecked. Measured with Al alone, in other stacks: +40 mV for each 10¹⁴/cm² (Suarez-Segovia et al., IEEE Electron Device Letters), and +0.12 V for 0.56 nm of its oxide (Zheng et al., IEEE Transactions on Electron Devices, 2022). No measured shift was compared for Na.", "limits": "There is no silicon channel, gate metal or fixed charge, and the layer was put at the interface by hand. The potentials have no explicit long-range electrostatics. PET-MAD's energies favour large dipoles more than r²SCAN's do, so it probably exaggerates differences between layers. The slab's free faces can set its gap. The melt's height is fixed by an assumed volume for each oxide, which the added thickness mostly repeats.", "note": "This is one small glass. Its step scatters from glass to glass by 0.6 to 1.2 V, depending on the layer, so only the mean of many is a prediction. A state's shares are as the DFT code divides it among the atoms, and another division would give other shares.", "zero_of_the_shifts": "The blank only adds HfO₂ to HfO₂, which should shift nothing, yet its vacuum step lies 0.26 ± 0.05 V from that of the stack with no layer, for an unknown cause. So the zero of these shifts is unsure by about that much, and those from the blank were mostly more negative than the measured ones.", "threshold_shift_of_all_cells_V": {"mean": -0.811, "standard_error": 0.077, "cells": 125, "mean_from_the_stack_with_no_layer": -0.545}, "r2SCAN": {"vacuum_step_hafnia_less_silica_eV": -2.021, "slab_gap_eV": 3.754, "highest_filled_state_shares": {"Si": 0.02, "O": 0.95, "Hf": 0.0, "Al": 0.02, "Na": 0.01}, "lowest_empty_state_shares": {"Si": 0.0, "O": 0.39, "Hf": 0.61, "Al": 0.0, "Na": 0.0}, "threshold_shift_V": 0.18, "largest_force_left_eV_per_angstrom": 0.083, "dopants": {"Al": {"effective_coordination_number": 3.94, "oxygen_bond_angstrom": 1.755, "share_of_its_oxygens_on_Si": 0.57, "share_of_its_oxygens_on_Hf": 0.36}, "Na": {"effective_coordination_number": 3.11, "oxygen_bond_angstrom": 2.359, "share_of_its_oxygens_on_Si": 0.55, "share_of_its_oxygens_on_Hf": 0.36}}, "Si_O_Si_bridges": 43, "oxygens_on_one_Si": 10, "O_O_bonds": 0}, "structure_from_the_learned_potentials": {"cell_angstrom": [10.5, 10.5, 29.0], "elements": "Si O O O O Si Si O O O Si O Si O O Si Si O Si Si O O O O O O O Si O O Si O O O O O O O Si O Si Si O O Si O Si O O O O Si O O O O Si O O O Si O O Si O O Si O O Si Si Si O O O O Hf O O Hf Hf O O O O O Hf O O O O O Hf O O O Hf O O O O O O Hf O O Hf Hf Hf O O O O O Hf O O Hf Hf Hf O O Hf O O Hf O O O O Hf Hf O O Hf O Hf O Hf Hf O Hf Hf O Al O O O O Na Na Al O O Na O O Al Al Na", "tags": "1111101001001000110101010100110100111100100110101001001000011110010110111121112112111211121211222122111121221212211111122222212121221122221222221111111111111111", "positions_angstrom": [[9.235, 3.543, 12.602], [6.297, 6.682, 11.465], [1.938, 8.17, 13.928], [9.626, 1.964, 13.118], [8.538, 4.412, 13.711], [1.683, 9.349, 6.204], [9.112, 6.976, 9.854], [3.358, 4.165, 8.8], [4.925, 0.256, 5.962], [8.262, 8.252, 10.506], [9.61, 0.079, 6.389], [5.833, 0.377, 8.429], [3.02, 2.18, 11.611], [0.012, 7.313, 9.081], [5.95, 8.423, 5.632], [5.747, 9.278, 8.699], [8.202, 2.044, 10.328], [2.927, 3.748, 11.972], [7.364, 8.308, 6.477], [6.081, 1.34, 12.426], [2.105, 6.207, 8.048], [2.982, 10.043, 11.881], [8.967, 1.576, 6.211], [0.241, 4.078, 12.362], [4.511, 8.769, 7.753], [5.333, 8.704, 10.159], [7.072, 8.589, 8.06], [4.584, 9.181, 6.159], [9.539, 1.154, 10.668], [1.473, 1.728, 11.841], [1.116, 0.447, 8.509], [4.293, 1.679, 12.513], [8.209, 4.13, 6.901], [3.106, 8.949, 5.481], [7.91, 7.828, 13.302], [3.346, 8.327, 16.304], [6.814, 1.4, 10.941], [5.785, 10.319, 12.921], [8.014, 2.541, 7.133], [8.266, 6.064, 8.801], [7.792, 7.289, 11.805], [0.682, 6.831, 7.676], [0.907, 7.991, 6.598], [0.295, 10.062, 12.341], [4.891, 7.328, 10.938], [1.533, 2.036, 8.494], [10.46, 1.121, 12.002], [8.243, 2.182, 8.705], [1.479, 5.199, 10.391], [2.145, 10.183, 7.516], [6.48, 2.259, 6.725], [1.559, 9.568, 11.354], [10.131, 0.107, 7.946], [10.202, 5.732, 7.02], [6.673, 2.343, 13.46], [7.892, 6.78, 6.307], [8.597, 5.654, 7.251], [3.987, 2.076, 7.534], [8.492, 9.428, 6.069], [9.007, 6.218, 11.333], [4.54, 7.127, 16.2], [3.918, 6.369, 10.031], [8.455, 3.417, 11.171], [5.31, 1.259, 7.166], [0.48, 10.253, 5.51], [3.523, 1.9, 10.116], [3.064, 2.584, 8.732], [1.271, 10.204, 9.918], [4.024, 7.594, 12.298], [2.675, 5.5, 9.367], [2.445, 7.397, 12.645], [1.617, 4.704, 11.929], [2.17, 3.003, 17.593], [5.521, 10.435, 17.958], [2.015, 9.307, 21.705], [8.947, 0.289, 17.737], [7.37, 9.358, 17.918], [5.287, 7.821, 17.569], [9.013, 9.307, 21.704], [3.729, 9.33, 18.223], [2.138, 6.73, 19.474], [3.765, 8.981, 23.518], [1.707, 8.387, 18.515], [2.19, 0.286, 17.766], [0.276, 0.166, 19.775], [2.01, 1.334, 21.504], [0.448, 4.272, 17.813], [10.442, 4.159, 15.962], [3.883, 7.947, 19.676], [5.514, 4.055, 21.704], [7.384, 2.597, 19.307], [9.015, 4.059, 21.707], [5.564, 6.742, 19.41], [3.947, 5.633, 16.317], [3.764, 1.288, 23.458], [0.263, 6.54, 23.468], [3.766, 10.42, 21.987], [9.419, 8.191, 18.244], [7.264, 6.539, 23.463], [2.015, 4.059, 21.702], [9.011, 5.045, 18.093], [7.315, 0.132, 19.845], [3.735, 0.194, 19.832], [5.469, 1.515, 19.295], [0.267, 3.729, 23.517], [7.21, 7.892, 19.343], [5.514, 7.834, 23.094], [0.263, 10.422, 21.988], [7.144, 4.055, 17.957], [7.263, 3.729, 23.519], [0.107, 2.67, 19.09], [0.263, 8.982, 23.517], [9.012, 1.335, 21.507], [3.752, 2.709, 19.576], [3.815, 4.27, 17.961], [3.776, 5.398, 19.784], [0.285, 5.763, 19.847], [9.011, 1.376, 19.443], [8.902, 6.589, 19.384], [9.013, 7.835, 23.094], [9.015, 6.586, 21.51], [3.765, 6.539, 23.466], [5.513, 2.583, 23.093], [5.512, 1.334, 21.507], [0.264, 1.289, 23.46], [2.069, 1.632, 19.271], [7.262, 8.98, 23.518], [7.524, 9.023, 16.014], [5.512, 6.582, 21.51], [5.656, 5.333, 18.018], [9.014, 2.584, 23.093], [2.013, 7.836, 23.097], [5.368, 2.847, 17.699], [7.253, 5.409, 19.917], [0.264, 5.174, 21.994], [5.515, 9.305, 21.701], [3.765, 5.172, 21.992], [7.265, 1.288, 23.464], [0.277, 9.62, 17.822], [7.265, 5.171, 21.992], [2.013, 6.586, 21.513], [2.014, 2.584, 23.089], [7.265, 10.422, 21.99], [3.764, 3.73, 23.517], [2.266, 9.234, 15.23], [1.996, 5.521, 17.921], [3.183, 0.093, 14.661], [0.672, 9.578, 15.892], [7.717, 3.538, 16.178], [6.184, 4.382, 14.203], [10.066, 8.488, 14.041], [7.272, 7.6, 14.984], [5.54, 7.251, 14.959], [2.035, 5.879, 12.92], [1.941, 1.717, 15.716], [8.181, 6.288, 15.652], [1.555, 7.952, 11.378], [8.845, 4.709, 15.42], [4.054, 10.442, 13.18], [7.767, 1.432, 15.149]]}, "structure_after_r2SCAN": {"cell_angstrom": [10.5, 10.5, 29.0], "elements": "Si O O O O Si Si O O O Si O Si O O Si Si O Si Si O O O O O O O Si O O Si O O O O O O O Si O Si Si O O Si O Si O O O O Si O O O O Si O O O Si O O Si O O Si O O Si Si Si O O O O Hf O O Hf Hf O O O O O Hf O O O O O Hf O O O Hf O O O O O O Hf O O Hf Hf Hf O O O O O Hf O O Hf Hf Hf O O Hf O O Hf O O O O Hf Hf O O Hf O Hf O Hf Hf O Hf Hf O Al O O O O Na Na Al O O Na O O Al Al Na", "tags": "1111101001001000110101010100110100111100100110101001001000011110010110111121112112111211121211222122111121221212211111122222212121221122221222221111111111111111", "positions_angstrom": [[9.31, 3.558, 12.603], [6.343, 6.723, 11.504], [2.053, 8.157, 13.998], [9.668, 1.974, 13.117], [8.663, 4.42, 13.752], [1.683, 9.349, 6.204], [9.111, 6.985, 9.848], [3.358, 4.165, 8.8], [4.925, 0.256, 5.962], [8.284, 8.279, 10.486], [9.61, 0.079, 6.389], [5.833, 0.377, 8.429], [3.074, 2.181, 11.611], [0.012, 7.313, 9.081], [5.95, 8.423, 5.632], [5.747, 9.278, 8.699], [8.255, 2.071, 10.327], [2.99, 3.753, 11.957], [7.364, 8.308, 6.477], [6.144, 1.386, 12.432], [2.105, 6.207, 8.048], [3.027, 10.048, 11.871], [8.967, 1.576, 6.211], [0.319, 4.079, 12.386], [4.511, 8.769, 7.753], [5.34, 8.698, 10.158], [7.072, 8.589, 8.06], [4.584, 9.181, 6.159], [9.599, 1.184, 10.664], [1.531, 1.732, 11.865], [1.116, 0.447, 8.509], [4.36, 1.679, 12.492], [8.209, 4.13, 6.901], [3.106, 8.949, 5.481], [8.031, 7.931, 13.283], [3.616, 8.368, 16.353], [6.867, 1.462, 10.949], [5.895, 10.346, 12.878], [8.014, 2.541, 7.133], [8.266, 6.064, 8.801], [7.846, 7.349, 11.81], [0.682, 6.831, 7.676], [0.907, 7.991, 6.598], [0.344, 10.077, 12.357], [4.925, 7.323, 10.948], [1.533, 2.036, 8.494], [10.514, 1.134, 12.004], [8.243, 2.182, 8.705], [1.493, 5.208, 10.407], [2.145, 10.183, 7.516], [6.48, 2.259, 6.725], [1.596, 9.576, 11.36], [10.131, 0.107, 7.946], [10.202, 5.732, 7.02], [6.71, 2.402, 13.474], [7.892, 6.78, 6.307], [8.597, 5.654, 7.251], [3.987, 2.076, 7.534], [8.492, 9.428, 6.069], [9.028, 6.245, 11.336], [4.825, 7.194, 16.269], [3.932, 6.357, 10.058], [8.533, 3.446, 11.172], [5.31, 1.259, 7.166], [0.48, 10.253, 5.51], [3.54, 1.899, 10.108], [3.064, 2.584, 8.732], [1.292, 10.202, 9.921], [4.078, 7.611, 12.321], [2.675, 5.5, 9.367], [2.503, 7.406, 12.678], [1.683, 4.714, 11.937], [2.52, 3.126, 17.651], [5.881, 10.536, 18.035], [2.383, 9.471, 21.783], [9.309, 0.424, 17.813], [7.753, 9.498, 17.961], [5.547, 7.899, 17.633], [9.381, 9.471, 21.782], [4.073, 9.435, 18.291], [2.484, 6.852, 19.548], [4.133, 9.145, 23.596], [2.056, 8.525, 18.626], [2.552, 0.415, 17.828], [0.648, 0.327, 19.858], [2.378, 1.498, 21.582], [0.785, 4.397, 17.8], [10.733, 4.291, 15.969], [4.235, 8.086, 19.77], [5.882, 4.219, 21.782], [7.755, 2.729, 19.373], [9.383, 4.223, 21.785], [5.906, 6.876, 19.478], [4.279, 5.678, 16.377], [4.132, 1.452, 23.536], [0.631, 6.704, 23.546], [4.134, 10.584, 22.065], [9.77, 8.337, 18.339], [7.632, 6.703, 23.541], [2.383, 4.222, 21.78], [9.362, 5.21, 18.146], [7.677, 0.271, 19.926], [4.095, 0.323, 19.896], [5.828, 1.624, 19.365], [0.635, 3.893, 23.595], [7.546, 8.022, 19.357], [5.882, 7.998, 23.172], [0.631, 10.586, 22.066], [7.5, 4.192, 18.037], [7.631, 3.893, 23.597], [0.436, 2.813, 19.109], [0.631, 9.146, 23.595], [9.38, 1.499, 21.585], [4.096, 2.832, 19.653], [4.162, 4.382, 18.049], [4.129, 5.534, 19.861], [0.636, 5.916, 19.938], [9.371, 1.518, 19.521], [9.259, 6.728, 19.46], [9.381, 7.999, 23.172], [9.383, 6.75, 21.588], [4.133, 6.702, 23.544], [5.881, 2.747, 23.171], [5.88, 1.498, 21.585], [0.632, 1.452, 23.538], [2.414, 1.768, 19.332], [7.63, 9.144, 23.596], [7.833, 9.112, 16.063], [5.88, 6.746, 21.588], [6.003, 5.452, 18.098], [9.382, 2.747, 23.171], [2.381, 8.0, 23.176], [5.725, 2.959, 17.795], [7.613, 5.558, 19.995], [0.632, 5.338, 22.073], [5.883, 9.469, 21.78], [4.133, 5.336, 22.07], [7.633, 1.452, 23.542], [0.632, 9.752, 17.908], [7.633, 5.335, 22.07], [2.381, 6.75, 21.591], [2.382, 2.748, 23.168], [7.633, 10.586, 22.068], [4.132, 3.894, 23.596], [2.504, 9.214, 15.268], [2.329, 5.648, 17.993], [3.411, 0.046, 14.649], [0.969, 9.635, 15.994], [8.012, 3.714, 16.237], [6.352, 4.487, 14.217], [10.225, 8.537, 14.176], [7.543, 7.711, 15.001], [5.836, 7.302, 15.038], [2.112, 5.88, 12.932], [2.515, 1.75, 15.801], [8.607, 6.469, 15.572], [1.587, 7.96, 11.433], [9.134, 4.835, 15.405], [4.168, 10.415, 13.115], [8.037, 1.664, 15.083]]}, "run_times": ["melt and quench of 2 cells with the learned potential PET-MAD, 64 runs (160 atoms): 2,497 to 6,176 s each on 4 vCPUs (AMD EPYC, Intel Xeon).", "r²SCAN relaxation, 125 runs (160 atoms): 102 to 936 s each on 16 vCPUs (AMD EPYC, Intel Xeon).", "HSE06 single point, 4 runs (160 atoms): 386 to 855 s each on 16 vCPUs (AMD EPYC, Intel Xeon)."]}